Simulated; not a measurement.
{"formula": "Y8PtTe4Se3", "space_group": "R-3m", "property": "orbital make-up of the electronic states", "method": {"name": "r²SCAN+rVV10, with Löwdin's projections of the states", "program": "our DFT code", "known_error": "In our tests on 61 crystals, our DFT code and VASP agreed within 0.05 eV on a centre and 1 point on a share nine times in ten, but another choice of orbitals often changes a share by 10 to 60% of itself, and typically moves a centre by 0.1 eV, or by 0.3 for an early metal's d and 0.7 for a metal's p."}, "notes": ["Our DFT code projects the states on free atoms' orbitals, made orthogonal by Löwdin's method, and our own script averages over energy, so counts and shares are approximate.", "A shell's centre is the mean energy of the middle 80% of its filled states, over all its element's atoms, and its marks are the means around their 10% and 90% points. Its count includes its share of the bonds, so a formally empty shell has one too.", "Energies are from the Fermi level, and states are counted down to −12 eV, or −17 for Y 4d, Te 5s, Te 5p and Se 4p. A shell may have gaps between its marks, so its centre is a mean and needn't be a level. Weight in a distant band can pull a mark far out, and the centre too.", "Densities of states are of both spins, and are converged to about 5%, except beside narrow peaks and in dips. Those at the Fermi level are averaged over about 0.1 eV, so beside a steep edge they take in its tail.", "The rest of the states lies in shells that aren't named, such as most elements' outer s, or in no orbital, as between the atoms. Most metals' empty p shells aren't projected on, so their neighbours' counts and shares take in part of that weight.", "The d shell of Y is wide enough to take in part of the neighbours' states, so its weight in the filled states and at the Fermi level can be too high.", "These states are calculated without spin–orbit coupling, which would split Pt 5d, Se 4p and Te 5p."], "values": {"filled_shells": {"Y 4d": {"electrons_per_atom": 2.2, "centre_eV": -3.18, "lower_mark_eV": null, "upper_mark_eV": -0.3}, "Pt 5d": {"electrons_per_atom": 8.8, "centre_eV": -3.87, "lower_mark_eV": -4.4, "upper_mark_eV": -3.3}, "Te 5s": {"electrons_per_atom": 1.6, "centre_eV": -12.58, "lower_mark_eV": -12.9, "upper_mark_eV": -12.0}, "Te 5p": {"electrons_per_atom": 4.6, "centre_eV": -4.18, "lower_mark_eV": -5.6, "upper_mark_eV": -3.0}, "Se 4p": {"electrons_per_atom": 4.6, "centre_eV": -5.05, "lower_mark_eV": -6.0, "upper_mark_eV": -3.9}}, "states_at_the_fermi_level_per_eV_per_atom": 0.37, "mean_states_per_eV_per_atom_in_ranges_from_the_fermi_level": {"−1.5 to 0 eV": 0.33, "−0.3 to 0 eV": 0.43, "0 to 0.3 eV": 0.47, "0 to 1.5 eV": 0.57}, "shares_at_the_fermi_level_percent": {"Y 4d": 79, "Te 5p": 5, "Se 4p": 2, "Pt 5d": 1, "the rest": 13}, "states_at_the_fermi_level_per_eV_per_atom_of_its_element": {"Y 4d": 0.58, "Pt 5d": 0.05, "Te 5s": 0.004, "Te 5p": 0.08, "Se 4p": 0.039}}, "structure": {"cell": {"a": 8.406, "c": 20.978}, "sites": [["Y", "6c", 0, 0, 0.2579], ["Y", "18h", 0.158, 0.842, 0.0728], ["Pt", "3a", 0, 0, 0], ["Te", "3b", 0, 0, 0.5], ["Te", "9d", 0.5, 0, 0.5], ["Se", "9e", 0.5, 0, 0]], "relaxed_in": "r²SCAN+rVV10", "starting_structure": "a calculated one from the Alexandria database"}, "ground_state": {"method": "r²SCAN+rVV10", "program": "our DFT code", "energy_above_hull_meV_per_atom": 18, "magnetic_order": "none"}, "notes_on_the_results": {"notes": ["Part of Y 4d lies far down, among the s bands, which pull its lower mark down to −8.7 eV, so that isn't given as a value.", "Within 1.5 eV of the Fermi level the density of states, per eV and atom and averaged over about 0.1 eV, is highest (0.88) at +1.30 eV. Unaveraged, it is under 0.002, as in a gap or a very light band, from about −2.48 to −1.08 eV.", "The remaining notes are on the crystal's structure and ground state.", "Spin–orbit coupling takes the ground state's density of states at the Fermi level from 0.37 to 0.28 per eV per atom."]}, "run_times": {"this_property": ["Our DFT code, r²SCAN+rVV10 single point with density of states (16 atoms, 5×5×5 k-mesh, 10×10×10 k-mesh for the density of states): 60 s on 16 vCPUs (Intel Xeon)."]}}